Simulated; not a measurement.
{"series": "N(CH3)2* + NH3* → HN(CH3)2* + NH2*, on the clean faces of conductors", "what_changes": "the face", "about": "These values are gathered from the members' own records, and the series may have further members that aren't given here. A pair of members is compared in the methods that have both. The methods disagree on it if two put it in opposite orders, each by more than any stated margin, and it's otherwise too close to tell if one is within that margin. Signs are counted likewise. A percentage is null where the mean size is within the margin. Agreement between methods doesn't show that they're right.", "quantities": [{"quantity": "the reaction's energy, in eV", "methods_and_checks": ["Plane-wave PAW DFT. rev-vdW-DF2 made the structures and vibrations, from starts that learned potentials proposed, and r²SCAN+rVV10, optB88-vdW and RPBE are single points on those structures. optB88-vdW is close kin to rev-vdW-DF2, so their agreement shows little, and RPBE has no dispersion, so it binds large fragments too weakly. A star marks what is adsorbed. Each fragment is alone in its cell on a clean face, where a film that grows is crowded and rough. Energies are electronic, with no zero-point energy unless they say so. Against 9 binding energies of H, O and small molecules on Ru, Rh and Ir, derived from measurements, the mean absolute error was 0.33 eV (29% of the mean size) in rev-vdW-DF2, 0.49 (43%) in r²SCAN+rVV10, 0.33 (29%) in optB88-vdW and 0.29 (25%) in RPBE. In rev-vdW-DF2, all of them were too strong. RPBE's error is mostly that of NH₃ and two alkanes, which it binds too weakly or not at all. In rev-vdW-DF2, 7 differences between them of over 0.2 eV (0.61 on average) were 25% off, and 100% had the right sign. So rev-vdW-DF2 missed our pass mark (0.2 eV and 25%, with differences under 50% off and 85% right in sign). Trends between faces are barely tested. No measured case had a halogen, a precursor or a large ligand, or was on Mo or a compound."], "members": [{"member": "HfN(100)", "rev-vdW-DF2": 0.01, "r²SCAN+rVV10": -0.01, "optB88-vdW": 0.01, "RPBE": 0.22}, {"member": "Mo(110)", "rev-vdW-DF2": -0.08, "r²SCAN+rVV10": -0.08, "optB88-vdW": -0.1, "RPBE": -0.17}, {"member": "Mo(111)", "rev-vdW-DF2": -0.07, "r²SCAN+rVV10": -0.04, "optB88-vdW": -0.11, "RPBE": -0.29}, {"member": "Mo(321)", "rev-vdW-DF2": -0.09, "r²SCAN+rVV10": -0.13, "optB88-vdW": -0.1, "RPBE": -0.14}, {"member": "TiN(100)", "rev-vdW-DF2": 0.13, "r²SCAN+rVV10": 0.1, "optB88-vdW": 0.11, "RPBE": 0.12}, {"member": "W(110)", "rev-vdW-DF2": -0.14, "r²SCAN+rVV10": -0.14, "optB88-vdW": -0.16, "RPBE": -0.23}, {"member": "β-Mo₂N(001)", "note": "NH3* had the program's warning on its electronic state: density in vacuum.", "rev-vdW-DF2": -0.19, "r²SCAN+rVV10": -0.19, "optB88-vdW": -0.2, "RPBE": -0.23}, {"member": "ε-TaN(10-11)", "rev-vdW-DF2": -0.35, "r²SCAN+rVV10": -0.37, "optB88-vdW": -0.35, "RPBE": -0.29}], "agreement": {"margin": 0.05, "all methods but RPBE": {"on_each_member's_sign": {"agree": 6, "disagree": 0, "too_close_to_tell": 2}, "on_each_pair's_order": {"agree": 21, "disagree": 0, "too_close_to_tell": 7}}, "all methods": {"on_each_member's_sign": {"agree": 6, "disagree": 0, "too_close_to_tell": 2}, "on_each_pair's_order": {"agree": 18, "disagree": 4, "too_close_to_tell": 6}}, "r²SCAN+rVV10 against rev-vdW-DF2": {"on_each_member's_sign": {"agree": 6, "disagree": 0, "too_close_to_tell": 2}, "on_each_pair's_order": {"agree": 22, "disagree": 0, "too_close_to_tell": 6}, "mean_difference": -0.01, "mean_absolute_difference_as_percent_of_the_mean_size": 13.2, "mean_absolute_difference_in_changes_between_members_as_percent_of_their_mean_size": 15.7}, "optB88-vdW against rev-vdW-DF2": {"on_each_member's_sign": {"agree": 7, "disagree": 0, "too_close_to_tell": 1}, "on_each_pair's_order": {"agree": 22, "disagree": 0, "too_close_to_tell": 6}, "mean_difference": -0.015, "mean_absolute_difference_as_percent_of_the_mean_size": 11.3, "mean_absolute_difference_in_changes_between_members_as_percent_of_their_mean_size": 9.2}, "RPBE against rev-vdW-DF2": {"on_each_member's_sign": {"agree": 7, "disagree": 0, "too_close_to_tell": 1}, "on_each_pair's_order": {"agree": 19, "disagree": 3, "too_close_to_tell": 6}, "mean_difference": -0.0288, "mean_absolute_difference_as_percent_of_the_mean_size": 72.6, "mean_absolute_difference_in_changes_between_members_as_percent_of_their_mean_size": 87.6}}}, {"quantity": "the barrier, as the rise from the reactants to the highest of them, the top and the products, in eV", "methods_and_checks": ["Plane-wave PAW DFT. rev-vdW-DF2 made the structures and vibrations, from starts that learned potentials proposed, and r²SCAN+rVV10, optB88-vdW and RPBE are single points on those structures. optB88-vdW is close kin to rev-vdW-DF2, so their agreement shows little, and RPBE has no dispersion, so it binds large fragments too weakly. A star marks what is adsorbed. Each fragment is alone in its cell on a clean face, where a film that grows is crowded and rough. Energies are electronic, with no zero-point energy unless they say so. Against 15 barriers of small molecules on Ru, Rh, Ir and NiAl, derived from measurements (three are those of functionals that match molecular beams, one of them RPBE), the mean absolute error was 0.41 eV (46% of the mean size) in rev-vdW-DF2, 0.50 (55%) in r²SCAN+rVV10, 0.35 (39%) in optB88-vdW and 0.16 (18%) in RPBE. On average rev-vdW-DF2 put the 7 from the gas 0.56 eV (77%) too low, the 5 splittings on the surface 0.29 eV (31%) too low and the 3 recombinations 0.28 eV (22%) too high. In rev-vdW-DF2, 29 differences between them of over 0.2 eV (0.87 on average) were 58% off, and 86% had the right sign. So rev-vdW-DF2 missed our pass mark (0.2 eV and 25%, with differences under 50% off and 85% right in sign). RPBE met it. Trends between faces are barely tested. No measured case had a halogen, a precursor or a large ligand, or was on Mo or a silicide."], "members": [{"member": "HfN(100)", "note": "The minimum just after the top lies 0.28 eV below the products apart, so the way back from there is that much higher. The minimum just before the top, with the reactants side by side, lies 0.28 eV below them apart, so the barrier from there is that much higher.", "rev-vdW-DF2": 0.01, "r²SCAN+rVV10": 0.0, "optB88-vdW": 0.01, "RPBE": 0.22}, {"member": "Mo(110)", "rev-vdW-DF2": 0.8, "r²SCAN+rVV10": 0.85, "optB88-vdW": 0.78, "RPBE": 0.73}, {"member": "Mo(111)", "rev-vdW-DF2": 0.7, "r²SCAN+rVV10": 0.83, "optB88-vdW": 0.66, "RPBE": 0.51}, {"member": "Mo(321)", "rev-vdW-DF2": 0.88, "r²SCAN+rVV10": 0.83, "optB88-vdW": 0.92, "RPBE": 0.99}, {"member": "TiN(100)", "note": "The minimum just after the top lies 0.38 eV below the products apart, so the way back from there is that much higher. The minimum just before the top, with the reactants side by side, lies 0.29 eV below them apart, so the barrier from there is that much higher.", "rev-vdW-DF2": 0.13, "r²SCAN+rVV10": 0.1, "optB88-vdW": 0.11, "RPBE": 0.12}, {"member": "W(110)", "rev-vdW-DF2": 0.75, "r²SCAN+rVV10": 0.83, "optB88-vdW": 0.72, "RPBE": 0.7}, {"member": "β-Mo₂N(001)", "note": "NH3* had the program's warning on its electronic state: density in vacuum.", "rev-vdW-DF2": 0.15, "r²SCAN+rVV10": 0.11, "optB88-vdW": 0.16, "RPBE": 0.07}, {"member": "ε-TaN(10-11)", "rev-vdW-DF2": 1.1, "r²SCAN+rVV10": 1.15, "optB88-vdW": 1.12, "RPBE": 1.18}], "agreement": {"margin": 0.05, "all methods but RPBE": {"on_each_member's_sign": {"agree": 7, "disagree": 0, "too_close_to_tell": 1}, "on_each_pair's_order": {"agree": 21, "disagree": 0, "too_close_to_tell": 7}}, "all methods": {"on_each_member's_sign": {"agree": 7, "disagree": 0, "too_close_to_tell": 1}, "on_each_pair's_order": {"agree": 19, "disagree": 2, "too_close_to_tell": 7}}, "r²SCAN+rVV10 against rev-vdW-DF2": {"on_each_member's_sign": {"agree": 7, "disagree": 0, "too_close_to_tell": 1}, "on_each_pair's_order": {"agree": 21, "disagree": 0, "too_close_to_tell": 7}, "mean_difference": 0.0225, "mean_absolute_difference_as_percent_of_the_mean_size": 9.7, "mean_absolute_difference_in_changes_between_members_as_percent_of_their_mean_size": 16.1}, "optB88-vdW against rev-vdW-DF2": {"on_each_member's_sign": {"agree": 7, "disagree": 0, "too_close_to_tell": 1}, "on_each_pair's_order": {"agree": 25, "disagree": 0, "too_close_to_tell": 3}, "mean_difference": -0.005, "mean_absolute_difference_as_percent_of_the_mean_size": 4.0, "mean_absolute_difference_in_changes_between_members_as_percent_of_their_mean_size": 6.9}, "RPBE against rev-vdW-DF2": {"on_each_member's_sign": {"agree": 7, "disagree": 0, "too_close_to_tell": 1}, "on_each_pair's_order": {"agree": 23, "disagree": 2, "too_close_to_tell": 3}, "mean_difference": 0.0, "mean_absolute_difference_as_percent_of_the_mean_size": 17.7, "mean_absolute_difference_in_changes_between_members_as_percent_of_their_mean_size": 31.7}}}]}